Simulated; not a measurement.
{"formula": "MnFeGa", "space_group": "Pnma", "property": "magnetic ground state among collinear orders", "method": {"name": "r²SCAN", "program": "dft", "known_error": "On metals of V to Ni other than oxides and halides in our tests, it told rightly whether a magnet has a net moment or is an antiferromagnet in 82 of 96, made strong magnets' net moments 14% too large on average, and gave moments to 13 of 22 that have no magnetic order. Its competing phases and elements may have used any of our builds. Put on one zero, their energies agreed within 0.13 meV per atom in nine of ten, but about one magnetic run in fifty ended in another state."}, "notes": ["The moments are spins alone, and a site's is that within a sphere whose radius is about 0.4 of its atom's shortest bond.", "r²SCAN puts the magnetic metals Cr, Fe and Co too low in energy beside many of their compounds, so one that has been made can seem unstable, most of all where that element is among its competing phases.", "Plain r²SCAN's moments in the antiferromagnetic metals that we tested were about right where the measured ones are large, but 1 to 2 μB too high where those are about 2 μB or less. Plain r²SCAN also gives moments, small or large, to many metals that have no magnetic order.", "r²SCAN's large moments on Mn made several metals' volumes over 5% too large in our tests."], "caution": "Some of these results are doubtful; see the notes after them.", "values": {"magnetic_order": "antiferromagnetic", "kind_of_order_is_decided_in_this_method": true, "net_moment_μB_per_formula_unit": 0.0, "site_moments_μB": {"Mn": [3.44, -3.44], "Fe": [2.23, -2.23]}, "list_of_orders": [{"order": "the ground state's order (spins opposed in none of the Fe–Mn pairs at 2.58 Å, all of the Mn–Mn pairs at 2.63 Å and none of the Fe–Fe pairs at 4.01 Å)", "energy_meV_per_magnetic_atom": -14.0}, {"order": "spins opposed in none of the Fe–Mn pairs at 2.58 Å, half of the Mn–Mn pairs at 2.63 Å and all of the Fe–Fe pairs at 4.01 Å", "energy_meV_per_magnetic_atom": -3.1}, {"order": "parallel spins", "energy_meV_per_magnetic_atom": 0}, {"order": "spins opposed in all of the Fe–Mn pairs at 2.58 Å, none of the Mn–Mn pairs at 2.63 Å and all of the Fe–Fe pairs at 4.01 Å", "energy_meV_per_magnetic_atom": 139}, {"order": "Fe opposed to Mn (spins opposed in all of the Fe–Mn pairs at 2.58 Å, none of the Mn–Mn pairs at 2.63 Å and none of the Fe–Fe pairs at 4.01 Å)", "energy_meV_per_magnetic_atom": 189}]}, "structure": {"cell": {"a": 5.172, "b": 4.162, "c": 7.314}, "sites": [["Mn", "4c", 0.0086, 0.25, 0.2395], ["Fe", "4c", 0.2076, 0.25, 0.9153], ["Ga", "4c", 0.22, 0.25, 0.5833]], "relaxed_in": "r²SCAN", "starting_structure": "a calculated one from the Alexandria database"}, "ground_state": {"method": "r²SCAN", "program": "dft", "energy_above_hull_meV_per_atom": 68}, "notes_on_the_results": {"notes": ["By their coarse meshes of k-points, the list's energies can be several meV off.", "Another structure of this formula, one from OQMD in space group Pnma too but with its atoms arranged differently, lies 55 meV per atom below the crystal.", "Spins are opposed in all of the Mn–Mn pairs at 2.59 Å and in none of the Fe–Mn pairs at 2.62 Å.", "This is the lowest state found from 54 collinear starts. The list's distances and energies, per Mn or Fe atom, are from rougher runs with fewer k-points, on the structure relaxed from parallel spins. With the two compared states relaxed and with the full k-points, this state lies 27 meV per Mn or Fe atom below parallel spins. The list leaves out further states, from +3.3 up."]}}